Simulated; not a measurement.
{"property": "adsorption energy", "adsorbate": "thiophene", "adsorbate_name": "thiophene", "adsorbate_formula": "C4H4S", "surface": "amorphous SiO₂ with 4.1 OH per nm²", "series": ["Adsorption of aromatic rings on amorphous SiO₂ with 4.1 OH per nm², changing the ring", "Adsorption of thiophene on hydroxylated amorphous oxides, changing the oxide", "Adsorption of thiophene on hydroxylated SiO₂, changing its form and face", "Adsorption of thiophene on the metals, nitrides and oxides that meet in selective deposition, changing the surface", "Adsorption of thiophene on amorphous SiO₂, changing how the surface is ended"], "definition": "The energy of the slab with one adsorbate, less those of the relaxed clean slab and the free adsorbate, so that a negative one means binding. It has no zero-point, thermal or spin–orbit term.", "method": "Plane-wave PAW DFT, with a dipole correction and Gaussian smearing of 0.01 eV, extrapolated to none. r²SCAN+rVV10 relaxed the slabs at a cutoff of 570 eV with the Γ point. rev-vdW-DF2, RPBE-D3, HSE06-D3 and ωB97M-V are self-consistent single points on those structures, at 510 eV (570 for ωB97M-V). D3 is the dftd3 library's, with zero damping for RPBE and Becke–Johnson damping for HSE06. The free adsorbate is in a box, at Γ, relaxed from a conformer that the learned potential OrbMol chose. The DFT code's cutoffs are the middle of a smooth edge, and its single points have its search for lower electronic states. The slab's runs have no spin, and that with the adsorbate was tested for a magnetic state.", "slab": "The slab was cut from a glass that the learned potential PET-MAD-S 1.6 quenched from the melt, and that r²SCAN+rVV10 relaxed to zero stress. Its lower part is held, and the cut bonds there are capped with H or OH. That potential chose which silanols to condense, and annealed the top, and r²SCAN+rVV10 then chose among several forms. Its cell has 60 O, 29 Si and 12 H, and one adsorbate on one side, which is 0.69 per nm².", "search": "The learned potential PET-MAD with D3 and another learned potential proposed poses from 240 starts and 52 further moves. DFT took a few steps in 10 trials, and went on to relax 4. The search was for the whole molecule, and didn't look for its reactions, whose products may lie much lower. Starts were put in contact, so a barrier may lie between the gas and a structure here.", "known_errors": "Against 14 measured energies of small molecules on hydroxylated silica, r²SCAN+rVV10 failed our check. It missed them by 0.51 eV on average (95% of their mean), mostly binding too strongly, and changes between like cases by 0.30 eV (326%). The other methods' errors in the energies were 83% in rev-vdW-DF2, 78% in RPBE-D3, 101% in HSE06-D3 and 93% in ωB97M-V. All but one of those cases set a powder against the best site of a small patch of glass, which has deep hollows and strained Si. They leave out additions across a Si–O bond, by a rule made after the first results. On quartz, the one crystal, r²SCAN+rVV10's error was 5%. In 76 adsorptions of molecules on silicon and, less often, its oxide and nitride, mostly weak ones, the mean differences from our values corrected to CCSD(T) were 8% (0.05 eV) for r²SCAN+rVV10, 10% for rev-vdW-DF2, 12% for ωB97M-V, 15% for RPBE-D3 and 17% for HSE06-D3. In 70 random cases, two searches that were at least as thorough as this one differed by over 0.05 eV in five (by up to 1.2 eV, or about 50%), and in a sixth only one of them found a minimum with the molecule whole. So a lower structure is missed in a few per cent or more. In 25 cases, 1.3 to 2 times the area moved the energy by 0.02 eV on average (1%), and 0.19 at most. In 27 cases on nine crystalline faces, a slab half as thick again moved it by 0.01 eV on average (1%) and 0.08 at most, but on rutile TiO₂(110) the thickness moved it by up to 0.3 eV (12%). ", "notes": ["This is one patch of 1.5 nm² of one glass, whose sites differ from each other and from other patches'. It has strained small rings, and hollows about 5 Å deep.", "The energies here count from a higher, metastable form."], "adsorption_energy_eV": {"r²SCAN+rVV10": -0.64, "rev-vdW-DF2": -0.61, "RPBE-D3": -0.64, "HSE06-D3": -0.78, "ωB97M-V": -0.69}, "agreement": "The 5 functionals agree on the sign. They span 0.17 eV, or 27% of r²SCAN+rVV10's value.", "log10_of_the_desorption_rate_per_s": {"about": "Only an estimate, which takes the binding energy for the barrier. Its prefactor of 1e16 per second is assumed, and could be off by two or three powers of ten. Each 0.1 eV of error in the energy is about another, and r²SCAN+rVV10 mostly binds too strongly, so the true rate is probably higher, and may lie outside the range. A reaction may come first.", "150 °C": {"r²SCAN+rVV10": 8, "range_over_the_functionals": [7, 9]}, "300 °C": {"r²SCAN+rVV10": 10, "range_over_the_functionals": [9, 11]}}, "in_r²SCAN+rVV10": {"geometry": {"about": "A bond here is a distance within 0.4 Å of the sum of two covalent radii, or 0.3 Å with H.", "binding": "No atom of it is within bonding distance of the surface. It accepts 1 hydrogen bond.", "hydrogen_bonds_ang": [{"surface O–H···S": 2.4}], "height_of_its_lowest_C_over_the_outermost_O_ang": -1.5, "largest_move_in_the_slab_but_for_H_ang": {"O": 0.05}, "shortest_distance_to_its_periodic_images_ang": 8.05}, "parts_of_the_energy_eV": {"straining_the_slab": 0.02, "straining_the_adsorbate": 0.01, "joining_the_two_in_those_shapes": -0.67}, "rVV10's_term_within_the_whole_eV": -0.36, "bader_charges_e": {"net_on_the_adsorbate's_atoms": 0.05, "at_its_closest_bonds_before_and_after": {"surface H (which had bonds to 1 O)": [0.62, 0.62], "adsorbate S (which had bonds to 2 C)": [0.26, 0.17]}}, "dipole_of_the_free_adsorbate_debye": 0.51, "shift_of_the_vacuum_level_on_adsorption_eV": 0.02, "other_relaxed_structures": [{"binding": "No atom of it is within bonding distance of the surface, and it has no ordinary hydrogen bond.", "energy_from_the_same_zero_eV": -0.64}], "structure": {"about": "In Å, from the slab's nearest atom, with z along the outward normal.", "cell_ang": [[12.048, 0.0, 0.0], [-0.184, 12.041, 0.0], [0.0, 0.0, 32.0]], "adsorbate": ["C 4.34 -0.56 -1.11", "C 3.84 -1.87 -1.29", "C 2.70 -2.11 -0.57", "S 2.26 -0.73 0.34", "C 3.58 0.19 -0.26", "H 5.23 -0.18 -1.60", "H 4.31 -2.62 -1.92", "H 2.10 -3.01 -0.52", "H 3.73 1.21 0.06"], "nearest_atoms_of_the_slab": ["H 0.00 0.00 0.00", "O 6.37 -4.11 -1.03", "O -0.63 -3.87 -0.25", "O 7.24 -2.07 -2.46", "O 2.05 -2.90 -3.80", "O 3.07 -5.22 -2.72", "O 2.08 2.37 -2.29", "H 7.66 -1.12 0.10", "Si 7.51 -2.97 -1.10", "O 1.80 -0.24 -3.36", "O -0.81 0.50 -0.16", "H -0.79 -4.37 0.55", "O 8.05 1.23 -2.83", "O 7.42 -2.06 0.20", "Si 2.12 -4.53 -3.86", "O 8.49 0.27 -0.38", "O 7.22 2.54 -0.62", "Si 6.26 -5.59 -1.61", "Si 8.36 1.62 -1.27", "O 4.87 -6.18 -1.06", "O 6.16 -5.54 -3.27", "O 4.25 2.21 -4.41", "Si 1.29 3.64 -1.63", "O -1.19 -2.98 -2.59"]}}, "orbital_levels_from_the_vacuum_eV": {"about": "A thin slab's edges differ from a thick crystal's, and may be those of either face. An empty level within 1.2 eV of the vacuum is left out.", "r²SCAN+rVV10": {"clean_slab_over_the_whole_zone": {"highest_filled": -8.15, "lowest_empty": -1.94}, "free_adsorbate": {"highest_filled": -6.04}, "with_the_adsorbate_on_the_mesh": {"highest_filled": -6.3, "lowest_empty": -1.94, "shares_of_those_on_the_adsorbate": [0.97, 0.05]}}, "HSE06": {"clean_slab_over_the_whole_zone": {"highest_filled": -9.09, "lowest_empty": -1.75}, "free_adsorbate": {"highest_filled": -6.53}, "with_the_adsorbate_on_the_mesh": {"highest_filled": -6.74, "lowest_empty": -1.71, "shares_of_those_on_the_adsorbate": [0.98, 0.04]}}}, "runs_below": "They are those on the slab with its adsorbate, and any that ran out of memory. The references' had like inputs, and are left out with their warnings. The first steps were stopped after six on purpose, which the DFT code can call a failure.", "run_times": ["relaxations with a learned potential, and not DFT (110 atoms): 40 s on one shared H100.", "search for poses with the learned potential PET-MAD-S 1.6.0 and D3 (110 atoms): 1,547 s on 16 vCPUs (AMD EPYC).", "r²SCAN+rVV10 first steps from several poses in the DFT code, 3 runs (110 atoms): 220 to 452 s each on 8 vCPUs (AMD EPYC, Intel Xeon).", "r²SCAN+rVV10 relaxation, 4 runs (110 atoms): 48 to 360 s each on 8 vCPUs (AMD EPYC).", "r²SCAN+rVV10 single point, 3 runs (110 atoms): 252 to 344 s each on 8 vCPUs (AMD EPYC).", "rev-vdW-DF2 and RPBE single points (110 atoms): 48 s on 8 vCPUs (AMD EPYC).", "HSE06 single point (110 atoms): 13 s on one H100.", "ωB97M-V single point (110 atoms): 21 s on one H200."]}